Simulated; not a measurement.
{"formula": "PdCuAgAu", "space_group": "P4mm", "property": "optical response and colour of a metal", "method": {"name": "r²SCAN", "program": "dft", "known_error": "In our tests on 21 metals, its reflectance near 633 nm missed the measured one by 4 percentage points in the median, but by 19 to 28 in copper, TiN and AuAl₂, and in an earlier test by 38 in VN."}, "notes": ["The spectrum is that of independent particles, without local fields or spin–orbit coupling. The free electrons' damping isn't calculated, but taken as 0.1 eV. The transitions between bands are smeared by 0.1 eV, and their lifetimes, which would smooth peaks and dips, are left out.", "A reflectance is a flat surface's at normal incidence, and the colour is that of its mirror reflection in daylight. They and ε are means over polarisations. The film is free-standing and has that mean ε, and the sunlight is AM1.5G. The sphere is far smaller than the wavelength, and a value for a range is a mean over photon energy.", "r²SCAN puts the filled d bands of Cu, Ag and Au too high, so any transitions from them begin too low, in a true metal by some tenths of an eV.", "The lowest plasmon is taken as the first energy at which ε₁ rises through zero with an ε₂ under 2, or under 5 if that zero is sharp."], "structure": {"cell": {"a": 2.896, "c": 7.281}, "sites": [["Pd", "1a", 0, 0, 0], ["Cu", "1b", 0.5, 0.5, 0.2154], ["Ag", "1b", 0.5, 0.5, 0.7335], ["Au", "1a", 0, 0, 0.4486]], "relaxed_in": "r²SCAN", "starting_structure": "a calculated one from the Alexandria database"}, "values": {"unscreened_plasma_energy_of_free_electrons_eV": 6.78, "least_unscreened_plasma_energy_over_polarisations_eV": 6.68, "polarisation_of_plasmon_and_onset": "none, as they are those of the mean ε", "lowest_plasmon_eV": null, "interband_onset_eV": null, "reflectance_percent": {"450 nm": 55, "550 nm": 63, "633 nm": 68, "650 nm": 68}, "permittivity_at_633_nm": {"ε1": -11, "ε2": 14}, "interband_ε2": {"0.5 eV": 21, "0.75 eV": 39, "1 eV": 29, "1.25 eV": 23, "1.5 eV": 18, "2 eV": 13, "3 eV": 8.4, "5 eV": 4.6}, "plasmonic_quality_−ε1/ε2_at_633_nm": 0.79, "colour_CIELAB": {"L*": 84, "a*": 1, "b*": 7, "C*": 7}, "sunlight_absorbed_by_an_opaque_piece_percent": 30, "daylight_through_a_10_nm_film_percent": 32, "width_of_hyperbolic_range_eV": 0.0, "absorption_of_a_small_sphere_in_water_um2_per_um3": {"400 to 700 nm": 23, "700 to 1350 nm": 4.1}, "mean_interband_ε2_from_800_to_2500_nm": 28}, "ground_state": {"method": "r²SCAN", "program": "dft", "energy_above_hull_meV_per_atom": 31, "magnetic_order": "none"}, "notes_on_the_results": {"notes": ["The free electrons' plasma energy is 6.78 eV (6.7 across c and 7.0 along c). The mean ε₁ first rises through zero at 6.45 eV, but with an ε₂ of 3.4 that is too damped to count as a plasmon. With such a loss a zero counts only if its width is under a fifth of its energy, and this one's width is more than that energy. The mean ε has no plasmon up to 24 eV.", "Up to 8 eV, the mean ε₂ of the transitions between bands has a local peak of 39 at 0.8 eV. It is already over 1 at 0.3 eV, the lowest energy that is looked at, so no onset is given.", "At 633 nm, depending on the polarisation, it reflects 70% across c and 62% along c, a contrast of 8 points.", "The absorption of a small sphere of it in water has no strong, clear peak between 0.5 and 5 eV, but rises to 87 μm² per μm³ by 5 eV. The sphere's plasmon needs ε₁ near −3.5 and a small ε₂.", "From 6.17 eV to 6.59 eV, ε₁ is negative for one polarisation and positive for another. But to count as hyperbolic it has to be larger in size than ε₂ in both, and no such range is 0.05 eV wide. Within that stretch it comes nearest at 6.37 eV, where ε is −0.16 + 3.6i across c and 0.15 + 3.2i along c."]}, "run_times": {"this_property": ["r²SCAN single point with independent-particle optics (4 atoms, 968 k-points, 484-point k-mesh for the optics, 64 bands, k·p interpolation between the k-points): 50 s on 4 vCPUs (AMD EPYC)."]}}